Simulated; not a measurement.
{"material": "amorphous Ti₀.₇Mg₀.₃O₁.₇ on In₂AsP", "family": "amorphous insulators on silicon, germanium and other cubic channels", "design": {"channel": "In2AsP", "host": "Ti", "guest": "Mg", "share": 0.3, "nitrogen": 0}, "what": "one periodic stack of amorphous Ti₀.₇Mg₀.₃O₁.₇ and In₂AsP(001), with two interfaces", "formula": "In48Mg17Ti40As20O109P20", "method": "A stack is periodic, with two abrupt interfaces on In₂AsP(001), and has no native oxide, interlayer, hydrogen or fixed charge. Both of the channel's faces end in In. The insulator has just enough extra anions to take the electrons of the faces' cut bonds. The channel is an unstrained, ordered cell of eight atoms, and not a random alloy. The insulator was melted and quenched between the faces by the learned potential PET-MAD, with every mass set to 25 u, under restraints that keep the channel whole, its back bonds free of anions, the anions apart and the film unpolarised. Then r²SCAN relaxed it for up to about eight steps at one k-point, with the channel's inner planes held, and lined up the two sides by the potentials at their atoms. The insulator's edges are medians over 6 cells of the glass alone, which PET-MAD quenched and r²SCAN relaxed. They are from PBE0 with 1/ε∞ of exact exchange, in one snapshot of PET-MAD's zero-point and 300 K vibrations. The channel's edges are HSE06's at r²SCAN's lattice, with the valence edge raised as spin–orbit coupling raises r²SCAN's. The code is our DFT code, but for the channel's lattice and spin–orbit shift and the glass's ε∞, which are VASP's.", "check_against_measurements": {"summary": "This method failed its check, against internal photoemission from one group on 12 channels and photoemission from seven groups on silicon. Between channels, a change in the insulator's conduction edge over the channel's valence edge was 0.68 eV off (root mean square), where 0.5 was allowed and predicting no change gives 0.70. A change of insulator was 0.69 eV off for electrons, against 0.64, and 0.87 for holes, against 0.92. Without silica, both were about twice as far off as predicting no change. Against internal photoemission, the conduction edges of insulators other than silica lay 0.5 eV too low on silicon, on average, and 0.5 eV too high on germanium. Barriers for holes were 0.7 eV too high on average, and Al₂O₃'s and HfO₂'s on silicon 0.9 to 2.3 eV too high. Nine of the alloy channels weren't compared, SiGe among them. The channel's gap, which the barrier for electrons subtracts, is unchecked, as are the density, the permittivity and the bonds.", "properties": {}}, "caveats": ["The potential feels no long-range field, and it sets where the ions near the interface end up, and so the interface's dipole. Melting eight pairs again in r²SCAN moved their mean barriers by up to 0.7 eV, and the standard errors leave that out.", "A stack has a gap if r²SCAN gives it over 0.3 eV at its one k-point. The others are averaged in, and the mean is unsound if they are the majority.", "By our own rule, a cell is partly crystallised if its cations' strongest Bragg peak is over half a perfect crystal's. Glassy ones have 0.15 to 0.4 of it, and some lie between.", "The hybrid's gaps of these glasses can miss those of real films by about 2 eV either way. Silica's is 9.9 eV against a measured 8.9 (Afanas'ev and Stesmans, 2000)."], "this_stack": {"electron_barrier_ev": 1.96, "hole_barrier_ev": 2.273, "r2scan_gap_at_one_k_point_ev": 1.355}, "mean_of_all_stacks": {"electron_barrier_ev": 2.041, "hole_barrier_ev": 2.195, "percent_with_a_gap": 100.0}, "partly_crystallised": false, "strongest_bragg_peak_of_the_cations": 0.178, "mean_atom_of_the_channel_faces": {"bonds_to_insulator_anions": 2.5, "bonds_to_insulator_cations": 0.438, "bonds_along_the_face": 0.125, "share_with_under_four_bonds": 0.0}, "largest_force_left_ev_angstrom": 0.052, "quench_ps": 13.8, "structure_from_learned_potential": {"lattice_angstrom": [[12.012, 0.0, 0.0], [0.0, 12.012, 0.0], [0.0, 0.0, 33.384]], "sites_fractional": [["In", 0.0064, 0.0061, 0.4453], ["In", 0.2945, 0.2915, 0.4549], ["In", 0.9862, 0.5065, 0.4402], ["In", 0.2287, 0.7374, 0.4516], ["In", 0.5462, 0.0194, 0.4611], ["In", 0.76, 0.2682, 0.462], ["In", 0.5174, 0.5073, 0.4458], ["In", 0.69, 0.7791, 0.4515], ["P", 0.134, 0.3785, 0.4093], ["As", 0.3892, 0.1275, 0.4131], ["P", 0.1255, 0.8722, 0.4049], ["As", 0.3667, 0.6212, 0.4057], ["P", 0.6377, 0.3736, 0.4062], ["As", 0.8702, 0.1366, 0.4073], ["P", 0.6065, 0.8927, 0.3976], ["As", 0.8514, 0.6398, 0.4037], ["In", 0.0082, 0.2512, 0.3616], ["In", 0.253, 0.0063, 0.363], ["In", 0.9991, 0.7462, 0.3603], ["In", 0.2431, 0.4989, 0.3589], ["In", 0.508, 0.2494, 0.3622], ["In", 0.7495, 0.0046, 0.3595], ["In", 0.4984, 0.747, 0.3591], ["In", 0.7482, 0.4998, 0.3589], ["P", 0.125, 0.125, 0.3148], ["As", 0.375, 0.375, 0.3148], ["P", 0.125, 0.625, 0.3148], ["As", 0.375, 0.875, 0.3148], ["P", 0.625, 0.125, 0.3148], ["As", 0.875, 0.375, 0.3148], ["P", 0.625, 0.625, 0.3148], ["As", 0.875, 0.875, 0.3148], ["In", 0.004, 0.0, 0.2698], ["In", 0.246, 0.25, 0.2698], ["In", 0.004, 0.5, 0.2698], ["In", 0.246, 0.75, 0.2698], ["In", 0.504, 0.0, 0.2698], ["In", 0.746, 0.25, 0.2698], ["In", 0.504, 0.5, 0.2698], ["In", 0.746, 0.75, 0.2698], ["P", 0.125, 0.375, 0.2249], ["As", 0.375, 0.125, 0.2249], ["P", 0.125, 0.875, 0.2249], ["As", 0.375, 0.625, 0.2249], ["P", 0.625, 0.375, 0.2249], ["As", 0.875, 0.125, 0.2249], ["P", 0.625, 0.875, 0.2249], ["As", 0.875, 0.625, 0.2249], ["In", 0.004, 0.25, 0.1799], ["In", 0.246, 0.0, 0.1799], ["In", 0.004, 0.75, 0.1799], ["In", 0.246, 0.5, 0.1799], ["In", 0.504, 0.25, 0.1799], ["In", 0.746, 0.0, 0.1799], ["In", 0.504, 0.75, 0.1799], ["In", 0.746, 0.5, 0.1799], ["P", 0.125, 0.125, 0.1349], ["As", 0.375, 0.375, 0.1349], ["P", 0.125, 0.625, 0.1349], ["As", 0.375, 0.875, 0.1349], ["P", 0.625, 0.125, 0.1349], ["As", 0.875, 0.375, 0.1349], ["P", 0.625, 0.625, 0.1349], ["As", 0.875, 0.875, 0.1349], ["In", 0.0054, 0.0004, 0.0884], ["In", 0.2538, 0.2453, 0.0868], ["In", 0.0001, 0.5008, 0.0878], ["In", 0.2377, 0.7557, 0.092], ["In", 0.4942, 0.0126, 0.0891], ["In", 0.7529, 0.2461, 0.0906], ["In", 0.5, 0.5003, 0.0905], ["In", 0.7529, 0.7452, 0.0905], ["P", 0.1324, 0.3775, 0.0441], ["As", 0.3766, 0.1241, 0.0339], ["P", 0.1328, 0.8786, 0.042], ["As", 0.3507, 0.6187, 0.0489], ["P", 0.6339, 0.3796, 0.0502], ["As", 0.879, 0.1244, 0.0405], ["P", 0.6286, 0.8837, 0.0505], ["As", 0.875, 0.6298, 0.0415], ["In", 0.0301, 0.2408, 0.9986], ["In", 0.2773, 0.9489, 0.9861], ["In", 0.0151, 0.7577, 0.9939], ["In", 0.2174, 0.5233, 0.9926], ["In", 0.5288, 0.2665, 0.9978], ["In", 0.7158, 0.0194, 0.0015], ["In", 0.4954, 0.7513, 0.0191], ["In", 0.7174, 0.521, 0.9988], ["O", 0.0693, 0.1052, 0.5501], ["O", 0.8377, 0.7888, 0.6171], ["O", 0.4397, 0.3805, 0.4827], ["O", 0.9151, 0.2489, 0.6108], ["O", 0.4167, 0.8429, 0.9724], ["Ti", 0.1923, 0.1635, 0.9145], ["O", 0.947, 0.5145, 0.7236], ["O", 0.7774, 0.7427, 0.8775], ["O", 0.7704, 0.0494, 0.8729], ["O", 0.3446, 0.7467, 0.7937], ["Ti", 0.0376, 0.9451, 0.5517], ["O", 0.6777, 0.1887, 0.8042], ["O", 0.0775, 0.6582, 0.471], ["Ti", 0.7989, 0.0329, 0.5132], ["Ti", 0.1768, 0.477, 0.6886], ["O", 0.0943, 0.1757, 0.7752], ["O", 0.4501, 0.8456, 0.5597], ["O", 0.6065, 0.6178, 0.6453], ["O", 0.4372, 0.4244, 0.9023], ["Ti", 0.2859, 0.6113, 0.8049], ["O", 0.3722, 0.6397, 0.9395], ["Mg", 0.37, 0.3436, 0.6783], ["O", 0.1762, 0.9952, 0.8772], ["O", 0.9486, 0.8156, 0.8217], ["Ti", 0.0411, 0.4708, 0.8438], ["Mg", 0.6963, 0.4928, 0.6235], ["O", 0.7561, 0.9152, 0.8095], ["O", 0.5893, 0.1882, 0.4859], ["O", 0.763, 0.5614, 0.5752], ["Ti", 0.4831, 0.5226, 0.9502], ["Ti", 0.7843, 0.8365, 0.9227], ["Ti", 0.2346, 0.2284, 0.7531], ["O", 0.0123, 0.3747, 0.8035], ["Ti", 0.6689, 0.9756, 0.6086], ["O", 0.7043, 0.1292, 0.63], ["O", 0.4577, 0.2207, 0.6526], ["Ti", 0.0838, 0.8861, 0.8993], ["O", 0.8155, 0.2143, 0.6904], ["O", 0.9155, 0.0009, 0.6684], ["O", 0.5926, 0.4037, 0.961], ["O", 0.5352, 0.0388, 0.5999], ["Ti", 0.864, 0.9644, 0.8431], ["O", 0.0405, 0.9201, 0.6051], ["Ti", 0.9227, 0.5426, 0.674], ["Ti", 0.7936, 0.2672, 0.6409], ["Ti", 0.7189, 0.2943, 0.8352], ["Ti", 0.7064, 0.7488, 0.6548], ["O", 0.2225, 0.2551, 0.9558], ["Mg", 0.7858, 0.7518, 0.8169], ["O", 0.9643, 0.5917, 0.6091], ["O", 0.808, 0.6457, 0.6733], ["O", 0.5078, 0.2574, 0.5651], ["Ti", 0.5764, 0.9209, 0.7028], ["O", 0.7231, 0.0146, 0.4692], ["Mg", 0.998, 0.0379, 0.7607], ["O", 0.3381, 0.0384, 0.5151], ["O", 0.0599, 0.4539, 0.6552], ["O", 0.9685, 0.7843, 0.5481], ["O", 0.2085, 0.4784, 0.9234], ["O", 0.8703, 0.7732, 0.9584], ["O", 0.6286, 0.1441, 0.9676], ["O", 0.818, 0.2376, 0.9291], ["O", 0.3011, 0.9516, 0.5939], ["Mg", 0.7188, 0.599, 0.8961], ["O", 0.1279, 0.8716, 0.9503], ["O", 0.3108, 0.4912, 0.6631], ["O", 0.5121, 0.3856, 0.8197], ["Ti", 0.5164, 0.511, 0.8605], ["O", 0.7693, 0.625, 0.7787], ["Ti", 0.3362, 0.983, 0.8828], ["Ti", 0.4816, 0.7643, 0.9269], ["Ti", 0.3824, 0.7989, 0.7448], ["O", 0.4263, 0.6833, 0.7159], ["O", 0.7589, 0.4067, 0.7963], ["Ti", 0.4877, 0.7415, 0.5129], ["Mg", 0.8907, 0.4957, 0.7768], ["O", 0.4605, 0.3117, 0.7264], ["O", 0.0757, 0.6079, 0.971], ["O", 0.5743, 0.6549, 0.4718], ["O", 0.0215, 0.781, 0.6808], ["Mg", 0.4687, 0.1442, 0.7078], ["O", 0.4032, 0.0783, 0.8537], ["Ti", 0.6622, 0.5278, 0.79], ["Ti", 0.7919, 0.063, 0.6932], ["O", 0.6079, 0.8262, 0.6136], ["O", 0.1698, 0.62, 0.7034], ["O", 0.6374, 0.7703, 0.703], ["Ti", 0.3185, 0.9091, 0.54], ["Ti", 0.4252, 0.8976, 0.6164], ["Mg", 0.9463, 0.2205, 0.5541], ["O", 0.83, 0.1824, 0.5143], ["O", 0.0424, 0.1588, 0.9369], ["O", 0.9483, 0.0705, 0.8176], ["O", 0.5539, 0.6083, 0.9063], ["O", 0.6534, 0.3322, 0.6227], ["O", 0.8702, 0.2635, 0.8513], ["Ti", 0.5451, 0.3051, 0.5154], ["O", 0.7524, 0.9852, 0.5632], ["Ti", 0.9584, 0.2769, 0.9103], ["Ti", 0.1945, 0.1168, 0.5141], ["O", 0.8509, 0.7986, 0.4724], ["Ti", 0.5578, 0.204, 0.6135], ["O", 0.626, 0.0617, 0.7207], ["O", 0.1632, 0.5626, 0.8423], ["Mg", 0.7037, 0.0481, 0.777], ["Ti", 0.9543, 0.8713, 0.6455], ["Ti", 0.8775, 0.6694, 0.5793], ["Ti", 0.0042, 0.2199, 0.8224], ["Mg", 0.7048, 0.3705, 0.9204], ["O", 0.079, 0.2304, 0.8688], ["Mg", 0.9671, 0.4139, 0.6087], ["O", 0.5653, 0.6126, 0.9875], ["O", 0.37, 0.5833, 0.8501], ["O", 0.3358, 0.779, 0.4995], ["O", 0.4657, 0.9566, 0.6698], ["O", 0.1287, 0.7533, 0.8748], ["O", 0.1377, 0.1014, 0.4659], ["Ti", 0.3053, 0.3687, 0.9269], ["Ti", 0.8161, 0.4625, 0.527], ["Mg", 0.311, 0.6695, 0.6743], ["O", 0.9209, 0.3881, 0.5526], ["Ti", 0.9554, 0.7245, 0.4977], ["O", 0.4974, 0.897, 0.7492], ["Ti", 0.0508, 0.7109, 0.8261], ["O", 0.3874, 0.7571, 0.6318], ["Ti", 0.4401, 0.3976, 0.7691], ["O", 0.5727, 0.8648, 0.4931], ["O", 0.3143, 0.1293, 0.7296], ["O", 0.5839, 0.6112, 0.8262], ["Mg", 0.5135, 0.6887, 0.6022], ["O", 0.6713, 0.451, 0.8702], ["O", 0.76, 0.9847, 0.9435], ["O", 0.8626, 0.4187, 0.475], ["O", 0.6258, 0.8041, 0.934], ["O", 0.566, 0.5034, 0.7483], ["O", 0.7922, 0.5142, 0.9413], ["O", 0.9331, 0.9091, 0.8936], ["O", 0.9532, 0.5846, 0.8257], ["O", 0.8861, 0.6061, 0.5198], ["O", 0.6764, 0.3865, 0.5174], ["O", 0.9778, 0.3569, 0.9577], ["O", 0.0679, 0.9008, 0.7485], ["Mg", 0.2543, 0.6179, 0.8944], ["O", 0.9419, 0.9762, 0.5055], ["O", 0.1329, 0.6972, 0.7808], ["O", 0.6423, 0.2351, 0.8855], ["Mg", 0.9601, 0.5134, 0.9441], ["O", 0.2361, 0.2574, 0.5117], ["O", 0.3736, 0.4245, 0.9759], ["Mg", 0.568, 0.6179, 0.7056], ["O", 0.2896, 0.2579, 0.8858], ["O", 0.2583, 0.8233, 0.7134], ["Ti", 0.1163, 0.7806, 0.727], ["O", 0.3033, 0.0525, 0.9329], ["O", 0.2209, 0.3403, 0.7138], ["O", 0.9798, 0.4342, 0.8908], ["O", 0.3329, 0.5099, 0.7698], ["O", 0.5075, 0.6371, 0.5485], ["Mg", 0.4056, 0.2418, 0.8425], ["O", 0.1614, 0.9078, 0.5271], ["O", 0.3302, 0.2865, 0.7919], ["O", 0.4109, 0.8489, 0.8898], ["O", 0.8401, 0.042, 0.7426], ["O", 0.8352, 0.4295, 0.6492], ["Ti", 0.7151, 0.1289, 0.9158], ["O", 0.7123, 0.9316, 0.6651]]}, "structure_after_r2scan": {"lattice_angstrom": [[12.012, 0.0, 0.0], [0.0, 12.012, 0.0], [0.0, 0.0, 33.384]], "sites_fractional": [["In", 0.0142, 0.0024, 0.4428], ["In", 0.2922, 0.285, 0.4566], ["In", 0.9841, 0.5077, 0.442], ["In", 0.2236, 0.7347, 0.4533], ["In", 0.541, 0.0135, 0.4605], ["In", 0.7628, 0.2557, 0.4632], ["In", 0.513, 0.4964, 0.4462], ["In", 0.6754, 0.775, 0.4511], ["P", 0.1318, 0.3776, 0.411], ["As", 0.3892, 0.1272, 0.4131], ["P", 0.131, 0.8683, 0.403], ["As", 0.3634, 0.6173, 0.4073], ["P", 0.641, 0.3697, 0.4069], ["As", 0.871, 0.1315, 0.4074], ["P", 0.6023, 0.8906, 0.3959], ["As", 0.8517, 0.6427, 0.4052], ["In", 0.007, 0.2512, 0.3622], ["In", 0.2552, 0.0074, 0.3628], ["In", 0.9988, 0.7446, 0.3602], ["In", 0.2409, 0.497, 0.3597], ["In", 0.5088, 0.25, 0.3626], ["In", 0.7482, 0.0023, 0.3595], ["In", 0.4941, 0.7423, 0.3593], ["In", 0.7477, 0.501, 0.36], ["P", 0.125, 0.125, 0.3148], ["As", 0.375, 0.375, 0.3148], ["P", 0.125, 0.625, 0.3148], ["As", 0.375, 0.875, 0.3148], ["P", 0.625, 0.125, 0.3148], ["As", 0.875, 0.375, 0.3148], ["P", 0.625, 0.625, 0.3148], ["As", 0.875, 0.875, 0.3148], ["In", 0.004, 0.0, 0.2698], ["In", 0.246, 0.25, 0.2698], ["In", 0.004, 0.5, 0.2698], ["In", 0.246, 0.75, 0.2698], ["In", 0.504, 0.0, 0.2698], ["In", 0.746, 0.25, 0.2698], ["In", 0.504, 0.5, 0.2698], ["In", 0.746, 0.75, 0.2698], ["P", 0.125, 0.375, 0.2249], ["As", 0.375, 0.125, 0.2249], ["P", 0.125, 0.875, 0.2249], ["As", 0.375, 0.625, 0.2249], ["P", 0.625, 0.375, 0.2249], ["As", 0.875, 0.125, 0.2249], ["P", 0.625, 0.875, 0.2249], ["As", 0.875, 0.625, 0.2249], ["In", 0.004, 0.25, 0.1799], ["In", 0.246, 0.0, 0.1799], ["In", 0.004, 0.75, 0.1799], ["In", 0.246, 0.5, 0.1799], ["In", 0.504, 0.25, 0.1799], ["In", 0.746, 0.0, 0.1799], ["In", 0.504, 0.75, 0.1799], ["In", 0.746, 0.5, 0.1799], ["P", 0.125, 0.125, 0.1349], ["As", 0.375, 0.375, 0.1349], ["P", 0.125, 0.625, 0.1349], ["As", 0.375, 0.875, 0.1349], ["P", 0.625, 0.125, 0.1349], ["As", 0.875, 0.375, 0.1349], ["P", 0.625, 0.625, 0.1349], ["As", 0.875, 0.875, 0.1349], ["In", 0.0047, 1.0, 0.0886], ["In", 0.2566, 0.2422, 0.0862], ["In", 0.0006, 0.5002, 0.088], ["In", 0.2379, 0.7553, 0.0913], ["In", 0.4939, 0.0119, 0.0886], ["In", 0.7522, 0.2464, 0.0906], ["In", 0.5011, 0.4992, 0.0902], ["In", 0.754, 0.7436, 0.0901], ["P", 0.1329, 0.3759, 0.0444], ["As", 0.3778, 0.1211, 0.0317], ["P", 0.1292, 0.8771, 0.0411], ["As", 0.3499, 0.6155, 0.0481], ["P", 0.6346, 0.3786, 0.0489], ["As", 0.8747, 0.1215, 0.0407], ["P", 0.6272, 0.8806, 0.05], ["As", 0.8745, 0.6259, 0.0406], ["In", 0.0254, 0.2388, 0.0009], ["In", 0.2724, 0.9411, 0.9851], ["In", 0.0129, 0.7532, 0.9934], ["In", 0.2146, 0.5195, 0.9928], ["In", 0.5297, 0.2679, 0.9959], ["In", 0.7115, 0.0182, 0.0013], ["In", 0.4947, 0.7485, 0.0179], ["In", 0.7203, 0.5151, 0.9964], ["O", 0.0657, 0.0874, 0.5473], ["O", 0.8497, 0.7725, 0.6183], ["O", 0.4417, 0.3691, 0.4846], ["O", 0.9234, 0.229, 0.6097], ["O", 0.415, 0.8395, 0.9712], ["Ti", 0.1967, 0.1658, 0.9177], ["O", 0.9516, 0.4947, 0.7243], ["O", 0.7752, 0.7433, 0.8768], ["O", 0.7653, 0.0348, 0.873], ["O", 0.3494, 0.733, 0.7918], ["Ti", 0.0434, 0.9284, 0.5506], ["O", 0.6845, 0.1626, 0.8015], ["O", 0.065, 0.6677, 0.4695], ["Ti", 0.8065, 0.001, 0.5102], ["Ti", 0.1858, 0.4558, 0.6891], ["O", 0.105, 0.1518, 0.7769], ["O", 0.4578, 0.8339, 0.5595], ["O", 0.6165, 0.5959, 0.6474], ["O", 0.4381, 0.4237, 0.9027], ["Ti", 0.2849, 0.6007, 0.8034], ["O", 0.374, 0.6352, 0.9394], ["Mg", 0.378, 0.322, 0.6787], ["O", 0.1784, 0.9549, 0.8694], ["O", 0.9515, 0.7942, 0.8219], ["Ti", 0.047, 0.447, 0.8429], ["Mg", 0.7074, 0.4729, 0.625], ["O", 0.7607, 0.8995, 0.8083], ["O", 0.593, 0.1802, 0.484], ["O", 0.7695, 0.5451, 0.5761], ["Ti", 0.4862, 0.5205, 0.9503], ["Ti", 0.7812, 0.8353, 0.9229], ["Ti", 0.2446, 0.2078, 0.7537], ["O", 0.017, 0.351, 0.8023], ["Ti", 0.6784, 0.9532, 0.6075], ["O", 0.715, 0.1088, 0.6282], ["O", 0.4715, 0.2006, 0.6539], ["Ti", 0.0842, 0.8631, 0.8973], ["O", 0.8245, 0.1925, 0.6899], ["O", 0.9247, 0.9812, 0.6666], ["O", 0.5983, 0.4016, 0.9578], ["O", 0.5451, 0.0174, 0.6003], ["Ti", 0.8625, 0.95, 0.8441], ["O", 0.0554, 0.9054, 0.6041], ["Ti", 0.9331, 0.5196, 0.6741], ["Ti", 0.8026, 0.2453, 0.6402], ["Ti", 0.7289, 0.2667, 0.8323], ["Ti", 0.7171, 0.7296, 0.655], ["O", 0.231, 0.2528, 0.9587], ["Mg", 0.7871, 0.7391, 0.8166], ["O", 0.9751, 0.5702, 0.6086], ["O", 0.8193, 0.624, 0.6717], ["O", 0.5174, 0.2379, 0.5653], ["Ti", 0.5853, 0.9004, 0.7023], ["O", 0.7188, 0.9947, 0.4693], ["Mg", 0.0057, 0.0148, 0.7623], ["O", 0.3407, 0.0288, 0.5157], ["O", 0.0689, 0.433, 0.6555], ["O", 0.9718, 0.7714, 0.5504], ["O", 0.2097, 0.4738, 0.9263], ["O", 0.8667, 0.7694, 0.9579], ["O", 0.6252, 0.14, 0.9649], ["O", 0.8188, 0.2316, 0.9281], ["O", 0.3063, 0.9316, 0.5944], ["Mg", 0.7186, 0.6004, 0.8955], ["O", 0.1299, 0.8582, 0.9482], ["O", 0.3181, 0.4703, 0.6633], ["O", 0.5054, 0.3795, 0.8221], ["Ti", 0.5059, 0.5178, 0.8596], ["O", 0.7714, 0.6019, 0.7843], ["Ti", 0.3302, 0.972, 0.8802], ["Ti", 0.4797, 0.7612, 0.9263], ["Ti", 0.3923, 0.7815, 0.7432], ["O", 0.4381, 0.6644, 0.7151], ["O", 0.7627, 0.3805, 0.7953], ["Ti", 0.4843, 0.7263, 0.5134], ["Mg", 0.8912, 0.4724, 0.7769], ["O", 0.4698, 0.3004, 0.7271], ["O", 0.0728, 0.6035, 0.9703], ["O", 0.5683, 0.6445, 0.4719], ["O", 0.0362, 0.7624, 0.6791], ["Mg", 0.4868, 0.1363, 0.7113], ["O", 0.3932, 0.0743, 0.8527], ["Ti", 0.6658, 0.5066, 0.7988], ["Ti", 0.802, 0.0417, 0.6921], ["O", 0.6198, 0.8012, 0.6128], ["O", 0.1773, 0.5984, 0.7043], ["O", 0.652, 0.7518, 0.704], ["Ti", 0.3248, 0.8974, 0.5403], ["Ti", 0.4314, 0.8734, 0.6156], ["Mg", 0.9435, 0.2016, 0.5525], ["O", 0.837, 0.1518, 0.5116], ["O", 0.0472, 0.1559, 0.9399], ["O", 0.9516, 0.0509, 0.8181], ["O", 0.5546, 0.6065, 0.9054], ["O", 0.6638, 0.312, 0.6229], ["O", 0.8772, 0.2415, 0.8502], ["Ti", 0.5499, 0.2928, 0.5158], ["O", 0.7637, 0.9628, 0.562], ["Ti", 0.9613, 0.2675, 0.9116], ["Ti", 0.1971, 0.1046, 0.5141], ["O", 0.8089, 0.7794, 0.4886], ["Ti", 0.5686, 0.1832, 0.6136], ["O", 0.6339, 0.0438, 0.719], ["O", 0.1677, 0.5371, 0.8408], ["Mg", 0.7105, 0.0243, 0.7743], ["Ti", 0.9686, 0.8537, 0.6439], ["Ti", 0.8865, 0.6496, 0.5803], ["Ti", 0.0136, 0.1991, 0.8228], ["Mg", 0.7047, 0.3721, 0.9143], ["O", 0.0845, 0.218, 0.8702], ["Mg", 0.977, 0.3933, 0.6078], ["O", 0.5683, 0.6096, 0.9869], ["O", 0.3643, 0.5843, 0.8515], ["O", 0.3318, 0.7624, 0.5023], ["O", 0.4738, 0.9238, 0.6692], ["O", 0.1222, 0.7229, 0.8761], ["O", 0.1461, 0.0931, 0.4649], ["Ti", 0.3111, 0.3669, 0.9287], ["Ti", 0.822, 0.4506, 0.5274], ["Mg", 0.3203, 0.6483, 0.6742], ["O", 0.9238, 0.3692, 0.5518], ["Ti", 0.9421, 0.7255, 0.4996], ["O", 0.5085, 0.8781, 0.7493], ["Ti", 0.0508, 0.6876, 0.8259], ["O", 0.3949, 0.7324, 0.6301], ["Ti", 0.4472, 0.3895, 0.7696], ["O", 0.5509, 0.8569, 0.4895], ["O", 0.3313, 0.1121, 0.7311], ["O", 0.5703, 0.6092, 0.8235], ["Mg", 0.5247, 0.6625, 0.6034], ["O", 0.677, 0.4615, 0.8629], ["O", 0.7645, 0.984, 0.9443], ["O", 0.8636, 0.4104, 0.4747], ["O", 0.6248, 0.8024, 0.9343], ["O", 0.5746, 0.4866, 0.7534], ["O", 0.7935, 0.5111, 0.9383], ["O", 0.9354, 0.9, 0.8932], ["O", 0.958, 0.5604, 0.8246], ["O", 0.9019, 0.5903, 0.5219], ["O", 0.6831, 0.3702, 0.518], ["O", 0.9758, 0.3513, 0.9584], ["O", 0.0762, 0.8788, 0.7484], ["Mg", 0.2492, 0.6097, 0.8952], ["O", 0.9527, 0.9399, 0.4997], ["O", 0.1399, 0.6774, 0.7816], ["O", 0.6495, 0.2333, 0.8825], ["Mg", 0.9607, 0.5066, 0.9428], ["O", 0.2349, 0.2466, 0.5134], ["O", 0.3821, 0.4194, 0.977], ["Mg", 0.5828, 0.5995, 0.7095], ["O", 0.2923, 0.258, 0.8876], ["O", 0.2673, 0.802, 0.7115], ["Ti", 0.1258, 0.7602, 0.726], ["O", 0.2897, 0.0419, 0.9302], ["O", 0.2291, 0.318, 0.7137], ["O", 0.9823, 0.4203, 0.8906], ["O", 0.3365, 0.4985, 0.7694], ["O", 0.5056, 0.6213, 0.549], ["Mg", 0.4031, 0.2389, 0.8433], ["O", 0.1681, 0.8958, 0.5265], ["O", 0.3332, 0.2747, 0.7916], ["O", 0.4113, 0.8422, 0.8882], ["O", 0.8495, 0.0177, 0.7414], ["O", 0.8462, 0.4082, 0.649], ["Ti", 0.7157, 0.1232, 0.9154], ["O", 0.7197, 0.9123, 0.664]]}, "definitions": "The barrier for holes is the channel's valence edge less the insulator's, and that for electrons is the insulator's conduction edge less the channel's. By our own rule, the glass's valence edge passes over one filled level for every 20 anions, which in oxides usually puts it 0.2 to 0.7 eV under the highest, and with nitrogen can put it further. Its conduction edge passes over up to as many empty levels that are spread over fewer than ten atoms.", "run_times": ["r²SCAN and HSE06 on the channel's crystal in our DFT code (8 atoms): 118 s on 16 vCPUs (AMD EPYC).", "melt, quench and vibrations of the glass with PET-MAD, 6 runs (108 atoms): 1,388 to 2,891 s each on 4 vCPUs (AMD EPYC, Intel Xeon).", "r²SCAN relaxation of the glass in our DFT code, 6 runs (108 atoms): 123 to 564 s each on 16 vCPUs (AMD EPYC).", "levels of the glass in our DFT code, once with HSE06 and twice with dielectric-dependent PBE0, 6 runs (108 atoms): 455 to 733 s each on 16 vCPUs (AMD EPYC, Intel Xeon).", "melt and quench of the insulator on the channel with PET-MAD, 10 runs (254 atoms): 602 to 1,450 s each on 16 vCPUs (AMD EPYC, Intel Xeon).", "r²SCAN relaxation of the stack in our DFT code, 10 runs (254 atoms): 423 to 854 s each on 16 vCPUs (AMD EPYC, Intel Xeon)."]}